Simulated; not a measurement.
{"formula": "BiPS4", "space_group": "P2_1/c", "property": "orbital make-up of the electronic states", "method": {"name": "r²SCAN+rVV10, with Löwdin's projections of the states", "program": "our DFT code", "known_error": "In our tests on 61 crystals, our DFT code and VASP agreed within 0.05 eV on a centre and 1 point on a share nine times in ten, but another choice of orbitals often changes a share by 10 to 60% of itself, and typically moves a centre by 0.1 eV, or by 0.3 for an early metal's d and 0.7 for a metal's p."}, "notes": ["Our DFT code projects the states on free atoms' orbitals, made orthogonal by Löwdin's method, and our own script averages over energy, so counts and shares are approximate.", "A shell's centre is the mean energy of the middle 80% of its filled states, over all its element's atoms, and its marks are the means around their 10% and 90% points. Its count includes its share of the bonds, so a formally empty shell has one too.", "Energies are from the valence-band top, and states are counted down to −17 eV. A shell may have gaps between its marks, so its centre is a mean and needn't be a level. Weight in a distant band can pull a mark far out, and the centre too.", "The shares of the highest filled and the lowest empty state are means over any states that are degenerate with them. Those within 0.3 eV can differ, since a flatter band nearby can outweigh that state.", "The rest of the states lies in shells that aren't named, such as most elements' outer s, or in no orbital, as between the atoms.", "These states are calculated without spin–orbit coupling, which would split Bi 6p.", "The remaining notes are on the crystal's structure and ground state.", "Without spin–orbit coupling, the gap in r²SCAN+rVV10 of a compound of Pb, Bi or Po can be far wider than the real one, as it is in PbTe and Bi₂Te₃.", "With spin–orbit coupling a gap in r²SCAN+rVV10 is usually too narrow, so it needn't be nearer the real one than the gap without."], "structure": {"cell": {"a": 8.326, "b": 6.604, "c": 12.857, "beta": 122.56}, "sites": [["Bi", "4e", 0.0737, 0.1712, 0.1687], ["P", "4e", 0.2091, 0.2298, 0.4642], ["S", "4e", 0.0749, 0.7431, 0.5904], ["S", "4e", 0.2475, 0.5354, 0.8965], ["S", "4e", 0.2637, 0.0502, 0.8746], ["S", "4e", 0.3805, 0.2534, 0.1498]], "relaxed_in": "r²SCAN+rVV10", "starting_structure": "a guess, made by putting other elements into another crystal's structure, and relaxing or resizing it with learned potentials"}, "values": {"filled_shells": {"Bi 6s": {"electrons_per_atom": 2.0, "centre_eV": -9.59, "lower_mark_eV": -12.6, "upper_mark_eV": -2.6}, "Bi 6p": {"electrons_per_atom": 2.1, "centre_eV": null, "lower_mark_eV": null, "upper_mark_eV": -1.6}, "P 3p": {"electrons_per_atom": 2.8, "centre_eV": null, "lower_mark_eV": null, "upper_mark_eV": -3.8}, "S 3p": {"electrons_per_atom": 4.5, "centre_eV": -2.19, "lower_mark_eV": -6.0, "upper_mark_eV": -0.3}}, "shares_within_0.3_eV_of_the_valence_band_top_percent": {"S 3p": 92, "Bi 6s": 4, "Bi 6p": 1, "P 3p": 1, "the rest": 2}, "shares_within_0.3_eV_of_the_conduction_band_bottom_percent": {"Bi 6p": 42, "S 3p": 30, "P 3p": 7, "the rest": 20}, "shares_of_the_highest_filled_state_percent": {"S 3p": 95, "Bi 6s": 2, "P 3p": 1, "the rest": 2}, "shares_of_the_lowest_empty_state_percent": {"Bi 6p": 41, "S 3p": 35, "P 3p": 2, "the rest": 21}}, "ground_state": {"method": "r²SCAN+rVV10", "program": "our DFT code", "energy_above_hull_meV_per_atom": 0, "magnetic_order": "none"}, "notes_on_the_results": {"notes": ["Part of Bi 6p lies far down, among the s bands, which pull its lower mark down to −11.2 eV, and can pull its centre too, which comes out at −3.85 eV, so neither is given as a value.", "Part of P 3p lies far down, among the s bands, which pull its lower mark down to −13.0 eV, and can pull its centre too, which comes out at −7.54 eV, so neither is given as a value."]}, "run_times": {"this_property": ["Our DFT code, r²SCAN+rVV10 single point with density of states (24 atoms, 36 k-points, 315-point k-mesh for the density of states): 59 s on 16 vCPUs (AMD EPYC)."]}}